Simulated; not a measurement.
{"formula": "Al4TiO8", "space_group": "C2/m", "property": "point defect", "of": {"defect": "Al on Ti's site"}, "method": {"name": "r²SCAN supercell at one k-point, searched from several starting structures in PBEsol, relaxed in VASP, given its energies by single points in our DFT code, corrected for its size, and set against HSE06's band edges", "program": "VASP 6.6.1 for the supercells' structures, with our DFT code for their energies, our DFT code for the band edges and the permittivity, and pydefect 0.10.1 for the correction", "known_error": "This sort of defect wasn't checked systematically, but donors' levels deeper than 0.1 eV were 0.4 eV from measured ones on average, and anion vacancies' 0.6 eV, and localised holes were up to 0.8 eV too deep; formation energies were 0.5 eV off for Schottky and Frenkel pairs, nearly all in halides, and a like calculation of neutral oxygen vacancies was 0.8 eV off. All those tests but the oxygen vacancies' had VASP's energies for the supercells, and not our DFT code's. The cells weren't relaxed again in our DFT code, which would usually change the energies only slightly. A capture's relaxation and emission peak are more sensitive to that."}, "notes": ["Charges from +1 to −1 were calculated, in a supercell of 104 atoms whose images lie 11.0 Å apart. There, at one mean-value k-point, away from Γ, VASP relaxed nine defect structures with PBEsol, and then, with r²SCAN, the best at each charge that the defect held. A relaxation stops, often at its first step in the second functional, once it is predicted to gain under 4 meV more in the first or 8 meV in the second, and that gain is counted. One that runs out of steps may have up to 50 meV left. The size correction (after Kumagai and Oba) uses a static permittivity of 8 to 43 by axis.", "Only the nearest neighbours are listed, so longer bonds may be left out. In such a compound of Ti, HSE06's gap may be too wide as well as too narrow, and the levels' depths err with it. The edges' error also passes into the formation energies of charged states, and of those with a shallow or localised carrier.", "The remaining notes are on the crystal's structure and ground state.", "The gap in r²SCAN is typically 20 to 30% too narrow, by our tests."], "caution": "Some of these results are doubtful; see the notes after them.", "values": {"host_band_gap_eV": 4.17, "stable_charges": [0, -1], "further_charges_may_be_stable": true, "transition_levels": [{"charges": "0/-1", "above_valence_band_eV": 1.75, "below_conduction_band_eV": 2.42, "kind": "hole localised at the defect"}], "formation_energy_with_fermi_level_at_valence_band_top_eV": {"+1": null, "0": 1.08, "-1": 2.83}, "formation_energy_with_fermi_level_in_mid_gap_eV": 0.74, "growth_for_these_energies": {"favours_the_defect": "most", "chemical_potentials_from_elements_at_0_K_eV": {"Al": -6.62, "Ti": -7.78}, "in_equilibrium_with": ["the phases into which the crystal would decompose, in its place", "O₂ gas at 1000 K and 1 bar", "solid Al₂O₃ from the Materials Project", "solid TiO₂ from the Materials Project"]}, "opposite_growth": {"chemical_potentials_from_elements_at_0_K_eV": {"Al": -2.27, "Ti": -1.98}, "in_equilibrium_with": ["the phases into which the crystal would decompose, in its place", "solid Al₂O₃ from the Materials Project", "solid TiO₂ from the Materials Project", "solid Ti₅O₉"], "adds_to_formation_energy_eV": 1.45}, "unpaired_electrons": {"0": 1, "-1": 0}, "capture_of_a_carrier": {"charge_before": 0, "captures": "electron", "zero_phonon_line_eV": 2.42, "relaxation_energy_eV": 1.33, "mean_phonon_energy_meV": 74, "huang_rhys_factor": 17.9, "classical_barrier_to_nonradiative_capture_eV": 0.22, "emission_peak_if_radiative_eV": 1.09, "emission_width_at_300_K_eV": 0.78}}, "structure": {"cell": {"a": 11.724, "b": 2.935, "c": 9.248, "beta": 123.82}, "sites": [["Al", "4i", 0.238, 0, 0.6323], ["Al", "4i", 0.4631, 0, 0.2892], ["Ti", "2a", 0, 0, 0], ["O", "4i", 0.1047, 0, 0.6846], ["O", "4i", 0.1702, 0, 0.2259], ["O", "4i", 0.3564, 0, 0.5435], ["O", "4i", 0.439, 0, 0.0834]], "relaxed_in": "r²SCAN", "starting_structure": "a calculated one, made by putting other elements into a structure from the Materials Project or the Crystallography Open Database and relaxing it with the learned potential PET-OMat"}, "ground_state": {"method": "r²SCAN", "program": "our DFT code", "energy_above_hull_meV_per_atom": 21, "magnetic_order": "none"}, "notes_on_the_results": {"notes": ["Aligned by the mean electrostatic potential, HSE06's valence-band top lies 0.84 eV below r²SCAN's, and its conduction-band bottom 0.45 eV above r²SCAN's, whose gap is 2.88 eV with the supercell's settings. Unless it is said below, a deep level stays put while those edges move, so its depth changes by that edge's shift.", "The formation energies and levels are from single points in our DFT code with r²SCAN, at the same k-point, on the structures that VASP relaxed: the perfect cell's and the defect's at charges of +1, 0 and −1, and also as the trapped hole distorts it. The elements' energies are our DFT code's too, as the chemical potentials are. The structures, the spins, the orbitals that decide which states count and the relaxation that follows a capture are VASP's. So are r²SCAN's own gap and band edges above, and the energy by which the perfect crystal traps a carrier, which therefore compares only roughly with the energies here.", "At the level (0/−1) the hole is localised on a single O (one with 3 Al neighbours). Its energy is taken from the orbital that it empties, in the distorted cell with that orbital filled, since r²SCAN would spread it out, and moves with the valence-band top from r²SCAN to HSE06. It isn't known whether the defect can turn positive, since no starting structure put a second hole into the first one's distortion.", "At a charge of −1, it has 6 O at 1.89 to 1.95 Å, where Ti had 6 O at 1.93 to 1.97 Å. At a charge of 0 the defect has the localised hole. 82% of its orbital is on one O. The O's 3 bonds to Al, of 1.83 to 1.89 Å, lengthen by 0.13 Å.", "At a charge of +1 it or the atoms near it can rearrange, but the best such structure that was found didn't come out stable: it has 6 O at 1.75 to 1.93 Å, where Ti had 6 O at 1.93 to 1.97 Å, and lies 0.3 Å off the site, and two O have formed a bond of 1.53 Å.", "These energies put the crystal 21 meV per atom above its competing phases of other formulas, which is within the functional's error, so it is taken as level with them, which narrows the chemical potentials' range or fixes them.", "At a charge of 0 the defect can capture an electron from the conduction-band bottom, which frees 2.42 eV. The atoms then move, by 1.5 amu^½ Å in mass-weighted distance, and give 1.33 eV to phonons, so the emission peaks at 1.09 eV. Of that relaxation, 0.44 eV is the correction for the cell's size, mostly for the ions' polarisation beyond it. The motion and its forces are only those within the cell. By the forces that set off that motion, the phonons' mean energy is 74 meV, and so the Huang–Rhys factor is 18. That makes the band 0.74 eV wide at half its height in the cold, and 0.78 eV at 300 K. The two states' parabolas cross 0.22 eV up, which is the classical barrier to capture without light. Any error in HSE06's gap passes into these energies. Stiff modes rule the phonons' mean energy, so the Huang–Rhys factor is a lower bound. The electron is taken from its band's edge, though by this method it first traps itself in this crystal, by 0.65 eV, which would lower the zero-phonon line by as much. In our tests in GaN, this method's emission peaks were 0.15 to 0.9 eV too low.", "By this method a hole also traps itself in the perfect crystal, by 1.10 eV, so no more than the rest of its depth binds it to the defect.", "O₂ is taken as no richer than at 1000 K and 1 bar, and all else is at 0 K. With the Fermi level less than 1.35 eV below the conduction-band bottom its energy is below zero, so it would form until it had pushed the Fermi level back.", "With two or more holes, this defect may have a lower structure than the search found, since two O atoms can then bond, and not every pair was tried. So the values that this is likeliest to change aren't given, and the others are for the structures that were found."]}, "run_times": {"this_property": ["Our DFT code, r²SCAN single point, 6 runs: from 6 s (13 atoms, 80 k-points) to 66 s (104 atoms, 1 k-point, spin-polarised) on 4 vCPUs (Intel Xeon), summing to 3.1 min.", "Our DFT code, HSE06 single point with band energies (13 atoms, 108 k-points, bands at 3 k-points): 63 s on 16 vCPUs (AMD EPYC).", "Our DFT code, r²SCAN single point with band energies, 2 runs (13 atoms, 144 k-points): 9 s (bands at 4 k-points) and 13 s (bands at 18 k-points) on 4 vCPUs.", "Our DFT code, r²SCAN DFPT Γ-point phonons, permittivity and Born charges with their ground state (13 atoms, 108 k-points, further k-points of its own for the field's response): 40 s on 4 vCPUs (Intel Xeon 6975P-C).", "pydefect, finite-size charge corrections, 15 runs: 2 to 4 s each on 4 vCPUs, summing to 38 s.", "Its runs, timed or not, include those on the perfect crystal, and any on an element, but not those behind its hull of competing phases."]}}